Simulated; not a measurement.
{"formula": "Ba5InTe6", "space_group": "C2/m", "property": "orbital make-up of the electronic states", "method": {"name": "r²SCAN+rVV10, with Löwdin's projections of the states", "program": "our DFT code", "known_error": "In our tests on 61 crystals, our DFT code and VASP agreed within 0.05 eV on a centre and 1 point on a share nine times in ten, but another choice of orbitals often changes a share by 10 to 60% of itself, and typically moves a centre by 0.1 eV, or by 0.3 for an early metal's d and 0.7 for a metal's p."}, "notes": ["Our DFT code projects the states on free atoms' orbitals, made orthogonal by Löwdin's method, and our own script averages over energy, so counts and shares are approximate.", "A shell's centre is the mean energy of the middle 80% of its filled states, over all its element's atoms, and its marks are the means around their 10% and 90% points. Its count includes its share of the bonds, so a formally empty shell has one too.", "Energies are from the valence-band top, and states are counted down to −17 eV. A shell may have gaps between its marks, so its centre is a mean and needn't be a level. Weight in a distant band can pull a mark far out, and the centre too.", "The shares of the highest filled and the lowest empty state are means over any states that are degenerate with them. Those within 0.3 eV can differ, since a flatter band nearby can outweigh that state.", "The rest of the states lies in shells that aren't named, such as most elements' outer s, or in no orbital, as between the atoms. Most metals' empty p shells aren't projected on, so their neighbours' counts and shares take in part of that weight.", "The empty d shell of Ba is projected on for the shares, and not for the counts.", "The d shell of Ba is wide enough to take in part of the neighbours' states, so its weight in the filled states can be too high.", "These states are calculated without spin–orbit coupling, which would split Ba 5p, In 5p and Te 5p.", "The remaining notes are on the crystal's structure and ground state.", "r²SCAN+rVV10 can choose the wrong magnetic order, or give one to a crystal that really has none."], "caution": "The crystal's structure or ground state is in some doubt; see the notes after the results.", "structure": {"cell": {"a": 8.466, "b": 14.666, "c": 8.469, "beta": 109.49}, "sites": [["Ba", "2a", 0, 0, 0], ["Ba", "4g", 0, 0.3312, 0], ["Ba", "4h", 0, 0.1661, 0.5], ["In", "2d", 0, 0.5, 0.5], ["Te", "4i", 0.2628, 0, 0.7423], ["Te", "8j", 0.2396, 0.3408, 0.7408]], "relaxed_in": "r²SCAN+rVV10", "starting_structure": "a calculated one from the Alexandria database"}, "values": {"filled_shells": {"Ba 5p": {"electrons_per_atom": 6.0, "centre_eV": -13.21, "lower_mark_eV": -13.4, "upper_mark_eV": -12.7}, "In 5s": {"electrons_per_atom": 1.5, "centre_eV": -3.93, "lower_mark_eV": -6.0, "upper_mark_eV": 0.0}, "In 5p": {"electrons_per_atom": 1.4, "centre_eV": null, "lower_mark_eV": null, "upper_mark_eV": -1.8}, "Te 5s": {"electrons_per_atom": 1.8, "centre_eV": -10.07, "lower_mark_eV": -11.0, "upper_mark_eV": -9.9}, "Te 5p": {"electrons_per_atom": 5.2, "centre_eV": -1.67, "lower_mark_eV": -2.8, "upper_mark_eV": -1.0}}, "shares_within_0.3_eV_of_the_valence_band_top_percent": {"Te 5p": 42, "In 5s": 35, "Ba 5d": 19, "Te 5s": 2, "the rest": 3}, "shares_within_0.3_eV_of_the_conduction_band_bottom_percent": {"In 5s": 38, "Te 5p": 37, "Ba 5d": 20, "Te 5s": 2, "the rest": 3}, "shares_of_the_highest_filled_state_percent": {"Te 5p": 43, "In 5s": 35, "Ba 5d": 18, "Te 5s": 1, "the rest": 3}, "shares_of_the_lowest_empty_state_percent": {"In 5s": 37, "Te 5p": 37, "Ba 5d": 21, "Te 5s": 2, "the rest": 3}}, "ground_state": {"method": "r²SCAN+rVV10", "program": "our DFT code", "energy_above_hull_meV_per_atom": 92, "magnetic_order": "antiferromagnetic"}, "notes_on_the_results": {"notes": ["Part of In 5p lies far down, among the s bands, which pull its lower mark down to −10.4 eV, and can pull its centre too, which comes out at −3.67 eV, so neither is given as a value.", "The highest energy at which Ba 5p holds most of the states is −13.02 eV, and the next band begins 2.40 eV above that.", "The remaining notes are on the crystal's structure and ground state.", "The ground state's band edges weren't searched for again with spin–orbit coupling, so its gap with that may be too wide.", "In r²SCAN+rVV10, a gap as narrow as this crystal's is often half the real one, or less."]}, "run_times": {"this_property": ["Our DFT code, r²SCAN+rVV10 single point with density of states, 2 runs (24 atoms, 48 k-points, 196-point k-mesh for the density of states, spin-polarised): 3.6 to 4.2 min each on 16 vCPUs (AMD EPYC).", "Of these, the runs added for the analysis of the shells (methods run: r²SCAN+rVV10) used 58 vCPU-minutes.", "Of these, the runs added for the analysis of the band edges (methods run: r²SCAN+rVV10) used 68 vCPU-minutes.", "A calculation may also rest on runs that weren't added for it."]}}